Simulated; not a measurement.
{"formula": "PbYF5", "space_group": "C2/c", "property": "band gap", "method": {"name": "HSE06, without phonons or spin–orbit coupling, but for the values that name the coupling", "program": "dft", "known_error": "In our tests on ten halides of Tl or Pb, HSE06 without spin–orbit coupling missed the measured gap by 0.3 eV on average, either way."}, "notes": ["HSE06's band edges were sought on its k-mesh, at points where the ground state's bands lie at or near their edges, and where its own levels pointed to a narrower gap. So a place that symmetry doesn't fix is usually taken from those bands, and is only rough.", "The change that spin–orbit coupling makes to the gap is from HSE06 made self-consistent with it.", "In our tests on five halides of Tl or Pb, HSE06's gap with the coupling was 0.4 to 1.0 eV narrower than the measured one.", "Coordinates of k are in the reciprocal axes of the conventional cell."], "structure": {"cell": {"a": 4.306, "b": 15.825, "c": 5.759, "beta": 93.11}, "sites": [["Pb", "4e", 0, 0.1767, 0.25], ["Y", "4e", 0, 0.4249, 0.25], ["F", "4e", 0, 0.8781, 0.25], ["F", "8f", 0.0087, 0.3108, 0.0049], ["F", "8f", 0.2313, 0.4626, 0.5989]], "relaxed_in": "r²SCAN", "starting_structure": "a calculated one from the Alexandria database"}, "values": {"band_gap_eV": 6.57, "gap_type": "indirect", "valence_top_at": "near k = (0.43, 1, 0.4)", "conduction_bottom_at": "near k = (0.03, 0.92, 0.36)", "least_direct_gap_eV": 6.77, "least_direct_gap_at": "near k = (0.04, 1, 0.34)", "band_gap_with_spin_orbit_eV": 6.06, "least_direct_gap_with_spin_orbit_eV": 6.27}, "ground_state": {"method": "r²SCAN", "program": "dft", "energy_above_hull_meV_per_atom": 20, "band_gap_eV": 5.66, "band_gap_with_spin_orbit_eV": 5.14, "magnetic_order": "none"}, "run_times": {"this_property": ["HSE06 single point with band energies, 2 runs (14 atoms, 36 k-points): 15 s (bands at 5 k-points) and 24 s (bands at 8 k-points) on 16 vCPUs (AMD EPYC).", "HSE06+SOC single point with band energies (14 atoms, 36 k-points, bands at 5 k-points): 1.7 min on 16 vCPUs (AMD EPYC).", "Together these used 38 vCPU-minutes."]}}